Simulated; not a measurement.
{"formula": "V2WB6", "space_group": "P6/mmm", "property": "electric field gradients and quadrupole couplings", "method": {"name": "r²SCAN", "program": "dft", "known_error": "In our tests on 74 crystals, 83 quadrupole couplings of various elements lay typically 10% from the measured ones, and within 25% four times in five, though small ones can be far off."}, "notes": ["The gradients are for atoms at rest. Vzz is the tensor's principal value of largest size. A coupling is the size of eQVzz/h, for the isotope's tabulated quadrupole moment Q (Stone, IAEA, INDC(NDS)-0833, 2021).", "Spin–orbit coupling is left out, which can move the gradients at and beside W. In our tests it moved some heavy elements' by next to nothing, and Bi's in Bi₂Se₃ by over half.", "We haven't compared a gradient at W with measurement, so the known error doesn't cover it."], "caution": "Some of these results are doubtful; see the notes after them.", "values": {"sites": {"V": {"Vzz_1e21_V_per_m2": 1.33, "asymmetry": 0.0, "isotope": "51V", "quadrupole_coupling_size_MHz": 1.67, "highest_NQR_line_MHz": 0.357}, "W": {"Vzz_1e21_V_per_m2": 9.95, "asymmetry": 0.0}, "B": {"Vzz_1e21_V_per_m2": 0.24, "asymmetry": 0.7, "Vzz_axis": "along c", "isotope": "11B", "quadrupole_coupling_size_MHz": 0.238, "highest_NQR_line_MHz": 0.128}}}, "structure": {"cell": {"a": 5.226, "c": 3.085}, "sites": [["V", "2c", "1/3", "2/3", 0], ["W", "1a", 0, 0, 0], ["B", "6k", 0.337, 0, 0.5]], "relaxed_in": "r²SCAN", "starting_structure": "a calculated one from the Alexandria database"}, "ground_state": {"method": "r²SCAN", "program": "dft", "energy_above_hull_meV_per_atom": 91, "magnetic_order": "none"}, "notes_on_the_results": {"notes": ["By Löwdin's projections, B's p orbital along the axis of Vzz holds 0.92 electrons, and the two across it 0.87 each on average. These counts move charge from anions to cations, so they compare only between sites with like neighbours, and to about 0.03 electron. In our tests an imbalance of under 0.2 electron followed the gradient poorly.", "At V and W, a coarser mesh of k-points may change the gradient by up to a quarter, or by 0.04 × 10²¹ V/m² where it is small."]}, "run_times": {"this_property": ["r²SCAN single point with electric field gradients (9 atoms, 6,656 k-points): 8 s on 16 vCPUs (AMD EPYC).", "r²SCAN single point with electric field gradients (9 atoms, 3,024 k-points): 14 s on 4 vCPUs (Intel Xeon).", "r²SCAN single point (9 atoms, 1,600 k-points): 17 s on 4 vCPUs (AMD EPYC).", "Together these used 4.2 vCPU-minutes."]}}